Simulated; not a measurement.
{"formula": "ZrSnTe", "space_group": "P4/nmm", "property": "band gap", "method": {"name": "HSE06, without phonons or spin–orbit coupling, but for the values that name the coupling", "program": "dft", "known_error": "In our tests HSE06 closed several narrow gaps, of up to 0.3 eV, and an optical one of 0.75 eV. A zero can also be false where the real crystal has a lower symmetry."}, "notes": ["The calculation keeps the crystal's symmetry, so it could miss a gap that needs orbitals or charges to order, or atoms to pair."], "values": {"band_gap_eV": 0.0, "band_gap_with_spin_orbit_eV": 0.0}, "structure": {"origin_choice": 2, "cell": {"a": 4.095, "c": 8.786}, "sites": [["Zr", "2c", 0.25, 0.25, 0.2635], ["Sn", "2a", 0.75, 0.25, 0], ["Te", "2c", 0.25, 0.25, 0.6198]], "relaxed_in": "r²SCAN", "starting_structure": "a calculated one from the Materials Project"}, "ground_state": {"method": "r²SCAN", "program": "dft", "energy_above_hull_meV_per_atom": 0, "band_gap_eV": 0.0, "band_gap_with_spin_orbit_eV": 0.0, "magnetic_order": "none"}, "notes_on_the_results": {"notes": ["The valence and conduction bands overlap, by at least 0.27 eV.", "When HSE06 is made self-consistent with spin–orbit coupling, any gap is still under 0.05 eV."]}, "run_times": {"this_property": ["HSE06 single point with band energies (6 atoms, 147 k-points, bands at 10 k-points): 2.9 min on 16 vCPUs (Intel Xeon).", "HSE06+SOC single point with band energies (6 atoms, 147 k-points, bands at 2 k-points): 4.8 min on 16 vCPUs (Intel Xeon).", "Together these used 2.0 vCPU-hours."]}}